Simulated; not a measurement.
{"formula": "Pu3BrCl7", "space_group": "P3m1", "property": "band gap", "method": {"name": "HSE06, without phonons or spin–orbit coupling", "program": "dft", "known_error": "We have no test on such magnets, and in our tests on four magnetic dioxides of actinides HSE06 missed the measured gap by 0.3 eV on average."}, "notes": ["The least direct gap is taken within one spin.", "HSE06's band edges were sought on its k-mesh, at points where the ground state's bands lie at or near their edges, and where its own levels pointed to a narrower gap. So a place that symmetry doesn't fix is usually taken from those bands, and is only rough.", "HSE06 with spin–orbit coupling isn't set up here for magnets.", "Spin–orbit coupling, which is left out, splits a partly filled f shell, and may change this gap markedly.", "Coordinates of k are in the reciprocal axes of the conventional cell.", "The remaining notes are on the crystal's structure and ground state.", "A partly filled 5f shell has several states in r²SCAN, and a calculation can end in one that is up to 0.1 eV per atom above the lowest, with another gap and another ranking of the magnetic orders. In our tests, r²SCAN's volumes for metals with moments on plutonium ran from 6% too small to 10% too large. In our tests, r²SCAN put plutonium's dihalides, Pu₂Cl₅ and Pu₂Br₅ 50 to 150 meV per atom below mixtures of the metal and the trihalide. That is doubtful, since a study of the phase diagram of Pu and PuCl₃ found no lower chloride (Los Alamos report LADC-5728).", "The ground state's moments on plutonium are the spins alone, without the orbital moments that spin–orbit coupling brings. The real moments on plutonium, and their order, may be quite different, and in many such metals they vanish.", "Without a U, r²SCAN+rVV10 can turn an insulating oxide or halide with moments into a metal.", "r²SCAN+rVV10 can give a metal moments that are too large, or that the real one lacks, and can choose the wrong order."], "caution": "The crystal's structure or ground state is in some doubt; see the notes after the results.", "values": {"band_gap_eV": 0.14, "gap_type": "indirect", "valence_top_at": "L", "conduction_bottom_at": "M", "least_direct_gap_eV": 0.19, "least_direct_gap_at": "near k = (0.31, 0.27, 0.43)", "band_gap_with_spin_orbit_eV": null}, "structure": {"cell": {"a": 8.44, "c": 5.893}, "sites": [["Pu", "3d", 0.1682, 0.8318, 0], ["Br", "1a", 0, 0, 0.2831], ["Cl", "1b", "1/3", "2/3", 0.7487], ["Cl", "3d", 0.4867, 0.5133, 0.2457], ["Cl", "3d", 0.843, 0.157, 0.7678]], "relaxed_in": "r²SCAN+rVV10", "starting_structure": "a calculated one from the Alexandria database"}, "ground_state": {"method": "r²SCAN+rVV10", "program": "dft", "energy_above_hull_meV_per_atom": 126, "band_gap_eV": 0.0, "band_gap_with_spin_orbit_eV": 0.0, "magnetic_order": "ferromagnetic", "kind_of_order_is_decided_in_this_method": false}, "notes_on_the_results": {"notes": ["Both edges belong to the majority spin.", "The remaining notes are on the crystal's structure and ground state.", "The magnetic order is undecided, since the lowest states are too close to rank with confidence.", "A distortion to a lower symmetry strains the crystal by up to 1.0% and shifts atoms by up to 0.04 Å, which is averaged out in the structure that is given.", "The ground state's Fermi level lies less than 0.1 eV above a gap of about 0.6 eV, with 1 electron between them for every 11 atoms. DFT can miss strong correlation in the 5f bands of plutonium, so the real states at the Fermi level may be quite different."]}, "run_times": {"this_property": ["HSE06 single point with band energies, 4 runs (11 atoms, 48 k-points, spin-polarised): from 31 min (bands at 6 k-points) to 77 min (bands at 15 k-points) on 16 vCPUs, summing to 3.7 h.", "HSE06 single point with band energies (11 atoms, 48 k-points, bands at 6 k-points, spin-polarised): 41 min on 32 vCPUs (Intel Xeon).", "PBEsol+U single point, 2 runs (11 atoms, 9 k-points, spin-polarised): 21 to 49 s each on 4 vCPUs (Intel Xeon).", "PBEsol+U search for the lowest filling of the orbitals (11 atoms, 9 k-points, spin-polarised, light settings): 1.7 min on 4 vCPUs (Intel Xeon).", "Together these used 81 vCPU-hours."]}}